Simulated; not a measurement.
{"formula": "HgIn4I2Cl2", "space_group": "C2/m", "property": "orbital make-up of the electronic states", "method": {"name": "r²SCAN+rVV10, with Löwdin's projections of the states", "program": "our DFT code", "known_error": "In our tests on 61 crystals, our DFT code and VASP agreed within 0.05 eV on a centre and 1 point on a share nine times in ten, but another choice of orbitals often changes a share by 10 to 60% of itself, and typically moves a centre by 0.1 eV, or by 0.3 for an early metal's d and 0.7 for a metal's p."}, "notes": ["Our DFT code projects the states on free atoms' orbitals, made orthogonal by Löwdin's method, and our own script averages over energy, so counts and shares are approximate.", "A shell's centre is the mean energy of the middle 80% of its filled states, over all its element's atoms, and its marks are the means around their 10% and 90% points. Its count includes its share of the bonds, so a formally empty shell has one too.", "Energies are from the valence-band top, and states are counted down to −17 eV. A shell may have gaps between its marks, so its centre is a mean and needn't be a level. Weight in a distant band can pull a mark far out, and the centre too.", "The shares of the highest filled and the lowest empty state are means over any states that are degenerate with them. Those within 0.3 eV can differ, since a flatter band nearby can outweigh that state.", "The rest of the states lies in shells that aren't named, such as most elements' outer s, or in no orbital, as between the atoms. Most metals' empty p shells aren't projected on, so their neighbours' counts and shares take in part of that weight.", "These states are calculated without spin–orbit coupling, which would split Hg 5d, I 5p and In 5p, and could mix or swap the make-up of the band edges."], "caution": "The crystal's structure or ground state is in some doubt; see the notes after the results.", "values": {"filled_shells": {"Hg 5d": {"electrons_per_atom": 9.9, "centre_eV": -7.34, "lower_mark_eV": -7.7, "upper_mark_eV": -7.0}, "In 5s": {"electrons_per_atom": 1.8, "centre_eV": -4.21, "lower_mark_eV": -7.1, "upper_mark_eV": -1.5}, "In 5p": {"electrons_per_atom": 1.2, "centre_eV": null, "lower_mark_eV": null, "upper_mark_eV": -2.1}, "I 5p": {"electrons_per_atom": 5.2, "centre_eV": -3.35, "lower_mark_eV": -5.5, "upper_mark_eV": -1.8}, "Cl 3p": {"electrons_per_atom": 5.4, "centre_eV": -4.57, "lower_mark_eV": -6.2, "upper_mark_eV": -2.8}}, "shares_within_0.3_eV_of_the_valence_band_top_percent": {"In 5s": 47, "In 5p": 13, "I 5p": 11, "Cl 3p": 6, "the rest": 23}, "shares_within_0.3_eV_of_the_conduction_band_bottom_percent": {"In 5p": 72, "I 5p": 13, "In 5s": 4, "Cl 3p": 2, "the rest": 10}, "shares_of_the_highest_filled_state_percent": {"In 5s": 52, "I 5p": 14, "In 5p": 7, "Cl 3p": 4, "the rest": 23}, "shares_of_the_lowest_empty_state_percent": {"In 5p": 75, "I 5p": 14, "In 5s": 2, "Cl 3p": 2, "the rest": 7}}, "structure": {"cell": {"a": 20.671, "b": 4.631, "c": 6.397, "beta": 106.07}, "sites": [["Hg", "2a", 0, 0, 0], ["In", "4i", 0.2565, 0, 0.3045], ["In", "4i", 0.4525, 0, 0.2411], ["I", "4i", 0.1116, 0, 0.5326], ["Cl", "4i", 0.3211, 0, 0.9516]], "relaxed_in": "r²SCAN+rVV10", "starting_structure": "a calculated one from the Alexandria database"}, "ground_state": {"method": "r²SCAN+rVV10", "program": "our DFT code", "energy_above_hull_meV_per_atom": 43, "magnetic_order": "none"}, "notes_on_the_results": {"notes": ["Part of In 5p lies far down, among the s bands, which pull its lower mark down to −13.8 eV, and can pull its centre too, which comes out at −5.15 eV, so neither is given as a value.", "The remaining notes are on the crystal's structure and ground state.", "In r²SCAN+rVV10, a gap as narrow as this crystal's is often half the real one, or less."]}, "run_times": {"this_property": ["Our DFT code, r²SCAN+rVV10 single point with density of states (9 atoms, 245 k-points, 1,296-point k-mesh for the density of states): 68 s on 16 vCPUs (Intel Xeon)."]}}